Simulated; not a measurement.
{"formula": "Mg2PtSn2", "space_group": "P-1", "property": "Bader charges", "method": {"name": "r²SCAN, with Bader's analysis of the density", "program": "our DFT code", "known_error": "In our tests on over 100 crystals, our DFT code's and VASP's mean charges of an element differed by 0.01 e in the median, and by about 0.3 e at most, in perchlorates, where our DFT code's match a calculation with all the electrons."}, "notes": ["Sites are numbered by element in the order of the structure's list, and are given only where an element's atoms differ by 0.05 e or more.", "A Bader charge is not an oxidation state: in a salt it's usually smaller, and in an alloy it also counts how the atoms share the space.", "Our own script averages the atoms' charges, and gives any maximum of the density on a bond between two like atoms of a non-metal or metalloid to those atoms.", "Electrons between the atoms, as in an electride, count as an atom's unless the density has a maximum there.", "The values leave out spin–orbit coupling.", "The remaining notes are on the crystal's structure and ground state.", "The crystal's structure is within 0.1 Å of space group C2/m.", "r²SCAN puts grey tin, the reference for Sn, about 0.1 eV per atom too far below white tin, the metal (against the real difference in Mehl et al., arXiv:2010.07168). So a metal's formation energy can be about 0.1 eV too high for each Sn atom, as our fit to measured intermetallics also finds, with a wide scatter. That changes its energy above the hull only where elemental Sn is a competing phase."], "values": {"mean_charges_e": {"Mg": 1.57, "Pt": -2.25, "Sn": -0.44}, "charges_of_unlike_sites_e": {"Sn1": 0.18, "Sn2": -1.07}, "mean_basin_volumes_Å3": {"Mg": 7.1, "Pt": 33.1, "Sn": 31.3}}, "structure": {"cell": {"a": 4.21, "b": 5.307, "c": 10.962, "alpha": 89.9, "beta": 79.14, "gamma": 66.6}, "sites": [["Mg", "2i", 0.0318, 0.2787, 0.1521], ["Mg", "2i", 0.3296, 0.1458, 0.6989], ["Pt", "2i", 0.3762, 0.4272, 0.3168], ["Sn", "2i", 0.1127, 0.7279, 0.5479], ["Sn", "2i", 0.3463, 0.6966, 0.1045]], "relaxed_in": "r²SCAN", "starting_structure": "a guess, made by putting other elements into a known structure and scaling its cell"}, "ground_state": {"method": "r²SCAN", "program": "our DFT code", "energy_above_hull_meV_per_atom": 81, "magnetic_order": "none"}, "run_times": {"this_property": ["Our DFT code, r²SCAN single point with Bader charges (10 atoms, 440 k-points): 13 s on 16 vCPUs (AMD EPYC)."]}}